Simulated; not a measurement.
{"formula": "Cs3CePu2Te6", "space_group": "C2/m", "property": "magnetic ground state among collinear orders", "method": {"name": "r²SCAN+rVV10", "program": "dft", "known_error": "On compounds of Ce, Yb and the actinides in our tests, it told rightly whether a magnet has a net moment or is an antiferromagnet in 29 of 41, and gave moments to 30 of 43 that have no magnetic order."}, "notes": ["The moments are spins alone, and a site's is that within a sphere whose radius is about 0.4 of its atom's shortest bond.", "A label such as Te1 counts that element's sites, in the structure's order.", "The values with spin–orbit coupling rest on a further run, with no atom moved and the spins started along c. All the others leave it out. A small change in Ce's spin doesn't show that the coupling matters little.", "r²SCAN leaves the 4f electron of trivalent Ce at the Fermi level, which can make an insulator a metal. A partly filled 4f shell has several states in r²SCAN, and a calculation can end in one that is up to 0.1 eV per atom above the lowest.", "A partly filled 5f shell has several states in r²SCAN, and a calculation can end in one that is up to 0.1 eV per atom above the lowest, with another gap and another ranking of the magnetic orders.", "The moments on plutonium are the spins alone, without the orbital moment, which opposes the spin and is usually as large or larger. The real moments on plutonium, and their order, may be quite different, or they may vanish. With five 5f electrons plutonium's real moment is about 1 μB at most, and with six it is zero, so a larger spin here doesn't mean a larger real moment.", "Beside the open 4f shell of trivalent Ce, Eu or Yb, the gap in r²SCAN+rVV10 usually opens at the 4f levels, and was 4 to 8 times too narrow in our tests on five oxides.", "The moment on Ce is the spin alone, without the orbital moment, which opposes the spin and is usually larger."], "caution": "Some of these results are doubtful; see the notes after them.", "values": {"magnetic_order": "ferromagnetic", "kind_of_order_is_decided_in_this_method": false, "net_moment_μB_per_formula_unit": 11.0, "magnetisation_T": 0.26, "site_moments_μB": {"Ce": 1.05, "Pu": 4.97, "Te1": -0.07, "Te2": -0.06}, "with_spin_orbit": {"sizes_of_spin_moments_μB": {"Ce": 1.05, "Pu": 4.78}, "net_spin_moment_μB_per_formula_unit": 10.71}, "without_it_on_the_same_k_points": {"sizes_of_spin_moments_μB": {"Ce": 1.05, "Pu": 4.97}, "net_spin_moment_μB_per_formula_unit": 11.0}, "list_of_orders": null}, "structure": {"cell": {"a": 8.089, "b": 13.893, "c": 9.212, "beta": 106.93}, "sites": [["Cs", "2a", 0, 0, 0], ["Cs", "4g", 0, 0.3351, 0], ["Ce", "2d", 0, 0.5, 0.5], ["Pu", "4h", 0, 0.1668, 0.5], ["Te", "4i", 0.2275, 0, 0.6932], ["Te", "8j", 0.2332, 0.3312, 0.6945]], "relaxed_in": "r²SCAN+rVV10", "starting_structure": "a calculated one from the Alexandria database"}, "ground_state": {"method": "r²SCAN+rVV10", "program": "dft", "energy_above_hull_meV_per_atom": 0}, "notes_on_the_results": {"notes": ["The magnetic order is undecided, since the runs disagree on how the lowest states rank. One of them has opposed spins and no net moment, and the values are for another.", "This is the lowest state found from 13 collinear starts. With the two compared states relaxed and with the full k-points, the best other state lies 3.1 meV per Ce or Pu atom higher.", "The rougher runs and the final ones disagree by far more than their k-points explain, so they probably reached different fillings of the orbitals. So the differences from parallel spins in rougher runs aren't couplings of the spins, and the order is in doubt.", "Two rougher runs on one structure, from the same starting spins, ended 16 meV per atom apart, probably in different states of the electrons, so the differences between the crystal's magnetic orders are in doubt."]}}